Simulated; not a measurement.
{"material": "NbPtSi on ZnO(000-1)", "family": "contacts to zinc oxide and gallium oxide", "design": {"semiconductor": "ZnO", "face": "(000-1)", "contact": "NbPtSi"}, "name": "NbPtSi on ZnO(000-1)", "semiconductor": "ZnO", "semiconductor_face": "(000-1)", "contact": "NbPtSi", "contact_structure": "relaxed from COD 1522281", "contact_space_group": "Pnma", "spin": "none, so any magnetic order is left out", "terminating_element": null, "segregated_element": null, "method": "Periodic cells of alternating semiconductor and contact, each with two interfaces and its own orientation of the contact, which takes the strain. The learned potential PET-MAD chose each cell's endings and arrangement. Our DFT code then relaxed all but the semiconductor's middle in r²SCAN (PAW, 480 eV). A barrier joins r²SCAN's Fermi level to the bulk's HSE06 band edges through the electrostatic potential in that middle, with spin–orbit coupling in the valence edge. It is the named face's, and the interface energy is the mean of that face's and the opposite one's. The interface energy is against the bulk semiconductor and the strained contact, whose strain energy is the learned potential's, at the chemical potentials given, which are in the middle of any range that is left free, and against the pure element for any added atoms. That with no reservoir has each cell at the potentials that favour it least, of those that the two crystals allow. A relaxation has settled once its forces are under 0.12 eV/Å and the next step promises under 0.03 eV, or once they are under 0.35 eV/Å and two steps have gained under 0.03 eV.", "check_against_measurements": {"summary": "This method failed its comparison with measurements on such contacts. Against published electron barriers of 28 contacts on ZnO and β-Ga₂O₃, it was 0.57 eV off (root mean square), and 0.28 eV too low on average. The difference between two contacts was 0.75 eV off, which is worse than the 0.25 eV of predicting none, as it makes barriers vary with the metal far more than measured ones do. Compounds and interface energies are unchecked. That comparison came before the search was made to favour stoichiometric faces, and a rerun of most of its cases was still worse than predicting none. The calculated gaps of ZnO and β-Ga₂O₃ are only 2.50 and 4.19 eV, against a measured 3.35 (as quoted in Allen's thesis, University of Canterbury, 2008) and 4.88 (as quoted by Mock et al., Physical Review B 96, 245205, 2017), so hole barriers are probably too low. So these values are this method's, and aren't known to be a real contact's.", "properties": {}}, "notes": ["with one cell, the barrier is that of the arrangement found, and another search could give a different one", "on this polar face the barrier is rough, as the potential's slope in the semiconductor's middle is followed in a straight line to the face", "every interface is clean and at 0 K; the search lets the outer 3 to 4 Å of each crystal mix, which for a reactive metal can take up most or all of the contact, as that may be only 11 Å thick", "the search is short and can miss the lowest arrangement, and the barriers have no image lowering or band bending", "the k-mesh is shifted to leave out the zone's centre, so states at a band's very edge aren't sampled; a negative barrier means that the Fermi level lies in the band, and its size is rough", "VASP supplied the band edges' small steps from the k-mesh to the true extrema, and the spin–orbit shift", "in choosing the cells, any more or less O than a stoichiometric face has was priced at whichever end of the semiconductor's range of chemical potentials favours it least", "the search could add or remove outer atoms, so the element that meets the contact needn't be the one that usually ends this face"], "caution": "Some of these results are doubtful; see the notes after them.", "electron_barrier_eV": 0.22, "hole_barrier_eV": 2.28, "hse06_band_gap_eV": 2.5, "interface_energy_J_per_m2": 1.44, "interface_energy_with_no_reservoir_J_per_m2": 2.17, "values_are": "means over the cells", "cells_without_a_result": 0, "barrier_standard_error_eV": 0.27, "barrier_standard_error_is": "from the 0.27 eV by which such a contact's cells usually scatter", "chemical_potentials_against_the_elements_eV": {"Zn": -1.64, "O": -1.64, "Nb": -0.86, "Pt": -0.86, "Si": -0.86}, "cells": [{"contact_face": "(001)", "contact_strains_percent": [0.2, -2.1], "area_angstrom2": 72.7, "formula": "Nb24O74Pt23Si23Zn71", "electron_barrier_eV": 0.22, "hole_barrier_eV": 2.28, "interface_energy_J_per_m2": 1.44, "rough_electron_barrier_at_the_opposite_face_eV": -0.67, "depth_of_the_deepest_atom_whose_bonding_differs_from_the_bulks_angstrom": 5.4, "k_mesh": [4, 2, 1], "largest_force_eV_per_angstrom": 0.108, "relaxation_settled": true, "thickest_mixed_layer_angstrom": 0.0, "contact_atoms": 70, "contact_atoms_over_3.6_angstrom_from_the_semiconductors": 45, "structure_from_the_learned_potential": {"lattice_angstrom": [[6.478, 0.0, 0.0], [0.0, 11.219, 0.0], [-2.921, -0.497, 39.039]], "species": ["Nb", "Nb", "Nb", "Si", "Si", "Si", "Pt", "Pt", "Pt", "Pt", "Pt", "Pt", "Si", "Si", "Si", "Nb", "Nb", "Nb", "O", "O", "Zn", "Zn", "Zn", "O", "O", "O", "Zn", "O", "O", "Zn", "Zn", "Zn", "O", "O", "Zn", "O", "O", "Zn", "Zn", "O", "Zn", "O", "Zn", "O", "Zn", "Zn", "O", "O", "O", "O", "Zn", "Zn", "Zn", "Zn", "Zn", "Zn", "Zn", "Zn", "Zn", "Zn", "O", "O", "O", "O", "O", "O", "O", "O", "Zn", "Zn", "Zn", "Zn", "Zn", "Zn", "Zn", "Zn", "O", "O", "O", "O", "O", "O", "O", "O", "Zn", "Zn", "Zn", "Zn", "Zn", "Zn", "Zn", "Zn", "O", "O", "O", "O", "O", "O", "O", "O", "Zn", "Zn", "Zn", "Zn", "Zn", "Zn", "Zn", "Zn", "O", "O", "O", "O", "O", "O", "O", "O", "Zn", "Zn", "Zn", "Zn", "Zn", "Zn", "Zn", "Zn", "O", "O", "O", "O", "O", "O", "O", "O", "Zn", "Zn", "Zn", "Zn", "Zn", "Zn", "Zn", "Zn", "O", "O", "O", "O", "O", "O", "O", "O", "Zn", "Zn", "Zn", "Zn", "Zn", "Zn", "Zn", "O", "O", "O", "O", "O", "O", "O", "O", "Nb", "Nb", "Nb", "Si", "Si", "Pt", "Pt", "Pt", "Pt", "Pt", "Si", "Si", "Si", "Nb", "Nb", "Nb", "Nb", "Nb", "Nb", "Si", "Si", "Si", "Pt", "Pt", "Pt", "Pt", "Pt", "Pt", "Si", "Si", "Si", "Nb", "Nb", "Nb", "Nb", "Nb", "Nb", "Si", "Si", "Si", "Pt", "Pt", "Pt", "Pt", "Pt", "Pt", "Si", "Si", "Si", "Nb", "Nb", "Nb"], "cartesian_positions_angstrom": [[2.24, 7.906, -15.755], [2.174, 4.201, -15.666], [2.252, 0.474, -15.701], [0.367, 9.782, -15.444], [0.28, 2.375, -15.332], [0.318, 6.011, -15.261], [4.364, 9.847, -15.055], [4.353, 6.012, -14.954], [4.31, 2.316, -14.869], [6.385, 7.994, -13.846], [6.368, 0.394, -13.942], [6.287, 4.162, -13.558], [3.996, 7.97, -13.761], [3.851, 4.221, -13.532], [3.977, 0.395, -13.492], [2.048, 9.866, -13.239], [1.967, 6.305, -13.168], [1.911, 2.118, -13.223], [3.143, 8.003, -12.326], [2.892, 4.598, -12.22], [5.389, 8.098, -11.495], [6.341, 11.107, -11.45], [6.423, 5.446, -11.232], [1.896, 1.741, -11.348], [1.974, 10.154, -11.325], [1.616, 6.548, -10.923], [1.444, 8.476, -10.452], [5.051, 6.592, -10.262], [6.073, 9.462, -10.329], [3.349, 0.399, -10.887], [3.38, 5.703, -10.527], [5.35, 3.062, -11.093], [5.209, 1.22, -10.517], [0.279, 3.942, -9.952], [2.005, 3.346, -10.356], [3.758, 3.857, -9.886], [1.638, 8.532, -8.412], [6.292, 9.523, -8.382], [4.954, 6.692, -8.264], [3.286, 0.169, -8.952], [5.031, 1.092, -8.531], [3.31, 5.73, -7.569], [6.585, 3.793, -8.028], [1.767, 2.796, -7.502], [3.174, 9.728, -7.828], [3.437, 3.767, -7.955], [4.781, 8.54, -7.576], [0.018, 11.311, -7.622], [0.048, 5.73, -7.509], [5.025, 2.765, -7.454], [1.665, 6.672, -7.951], [1.873, 0.822, -7.744], [-0.006, 5.609, -5.514], [1.624, 8.468, -5.288], [-0.072, 0.037, -5.612], [1.652, 2.802, -5.486], [3.293, 5.626, -5.54], [4.872, 8.423, -5.595], [3.153, -0.053, -5.71], [4.889, 2.729, -5.485], [4.883, 6.577, -4.922], [6.468, 9.377, -4.962], [4.776, 0.871, -4.915], [6.497, 3.749, -4.922], [1.645, 6.567, -4.973], [3.274, 9.322, -4.882], [1.563, 0.932, -4.909], [3.281, 3.765, -4.936], [4.858, 6.545, -2.929], [6.478, 9.35, -2.929], [4.858, 0.935, -2.929], [6.478, 3.74, -2.929], [1.619, 6.545, -2.929], [3.239, 9.35, -2.929], [1.619, 0.935, -2.929], [3.239, 3.74, -2.929], [0.0, 5.61, -2.296], [1.619, 8.415, -2.296], [0.0, 0.0, -2.296], [1.619, 2.805, -2.296], [3.239, 5.61, -2.296], [4.858, 8.415, -2.296], [3.239, 0.0, -2.296], [4.858, 2.805, -2.296], [0.0, 5.61, -0.316], [1.619, 8.415, -0.316], [0.0, 0.0, -0.316], [1.619, 2.805, -0.316], [3.239, 5.61, -0.316], [4.858, 8.415, -0.316], [3.239, 0.0, -0.316], [4.858, 2.805, -0.316], [4.858, 6.545, 0.316], [6.478, 9.35, 0.316], [4.858, 0.935, 0.316], [6.478, 3.74, 0.316], [1.619, 6.545, 0.316], [3.239, 9.35, 0.316], [1.619, 0.935, 0.316], [3.239, 3.74, 0.316], [4.858, 6.545, 2.296], [6.478, 9.35, 2.296], [4.858, 0.935, 2.296], [6.478, 3.74, 2.296], [1.619, 6.545, 2.296], [3.239, 9.35, 2.296], [1.619, 0.935, 2.296], [3.239, 3.74, 2.296], [0.0, 5.61, 2.929], [1.619, 8.415, 2.929], [0.0, 0.0, 2.929], [1.619, 2.805, 2.929], [3.239, 5.61, 2.929], [4.858, 8.415, 2.929], [3.239, 0.0, 2.929], [4.858, 2.805, 2.929], [-0.032, 5.614, 4.895], [1.634, 8.389, 4.902], [-0.0, -0.01, 4.883], [1.594, 2.826, 4.91], [3.246, 5.611, 4.914], [4.896, 8.402, 4.896], [3.244, 0.0, 4.907], [4.835, 2.792, 4.891], [4.857, 6.558, 5.582], [6.506, 9.355, 5.557], [4.876, 0.931, 5.558], [6.434, 3.747, 5.56], [1.596, 6.519, 5.523], [3.264, 9.335, 5.503], [1.609, 0.939, 5.512], [3.232, 3.728, 5.533], [3.327, 9.27, 7.448], [1.566, 0.943, 7.459], [1.612, 6.405, 7.489], [6.338, 3.797, 7.508], [3.239, 3.796, 7.508], [0.105, 9.36, 7.513], [4.916, 0.926, 7.514], [4.796, 6.556, 7.579], [3.23, 11.194, 7.961], [1.55, 2.847, 8.008], [3.231, 5.603, 8.122], [1.702, 8.33, 8.06], [4.965, 8.459, 8.218], [4.789, 2.761, 8.267], [6.421, 5.628, 8.284], [0.02, 11.208, 8.284], [3.137, 11.123, 9.841], [1.364, 2.99, 9.877], [1.885, 7.936, 9.928], [5.226, 8.668, 10.138], [4.699, 2.748, 10.221], [6.27, 5.653, 10.246], [0.141, 11.141, 10.299], [1.713, 1.123, 10.519], [3.311, 9.281, 10.568], [6.27, 3.748, 10.749], [4.738, 0.701, 10.759], [0.593, 9.241, 10.777], [1.634, 6.238, 10.872], [3.009, 3.463, 11.072], [5.005, 6.955, 11.068], [2.532, 5.067, 12.122], [2.238, 9.624, 12.273], [2.276, 1.773, 12.413], [4.485, 0.237, 12.428], [4.451, 7.25, 12.604], [0.264, 3.784, 12.934], [0.207, 11.192, 13.236], [4.688, 9.305, 13.772], [4.657, 2.09, 13.929], [4.633, 5.349, 13.933], [0.631, 5.747, 14.153], [0.601, 9.083, 14.243], [0.612, 1.939, 14.44], [2.587, 7.45, 14.499], [2.714, 0.057, 14.627], [2.513, 3.676, 14.777], [5.76, 11.167, 15.931], [5.834, 3.766, 15.909], [5.812, 7.418, 15.842], [3.926, 1.847, 16.229], [3.891, 5.585, 16.196], [3.892, 9.306, 16.089], [1.416, 1.816, 16.731], [1.412, 5.59, 16.561], [1.418, 9.317, 16.544], [3.377, 11.16, 17.65], [3.391, 3.714, 17.67], [3.383, 7.462, 17.602], [0.892, 11.141, 18.074], [0.908, 3.738, 18.089], [0.905, 7.452, 18.028], [5.452, 1.842, 18.395], [5.468, 5.582, 18.372], [5.452, 9.304, 18.308], [2.218, 1.843, 19.655], [2.216, 5.585, 19.624], [2.21, 9.295, 19.595], [4.119, 11.195, 19.918], [4.133, 3.709, 19.961], [4.128, 7.427, 19.909], [0.143, 11.197, 20.355], [0.144, 3.7, 20.389], [0.135, 7.429, 20.334], [4.666, 1.83, 21.361], [4.642, 5.569, 21.384], [4.663, 9.318, 21.288], [0.658, 1.842, 21.857], [0.671, 5.566, 21.807], [0.671, 9.308, 21.746], [2.581, 11.228, 22.114], [2.593, 3.681, 22.159], [2.587, 7.418, 22.108]]}, "structure_relaxed_in_r2scan": {"lattice_angstrom": [[6.478, 0.0, 0.0], [0.0, 11.219, 0.0], [-2.835, -0.427, 39.017]], "species": ["Nb", "Nb", "Nb", "Si", "Si", "Si", "Pt", "Pt", "Pt", "Pt", "Pt", "Pt", "Si", "Si", "Si", "Nb", "Nb", "Nb", "O", "O", "Zn", "Zn", "Zn", "O", "O", "O", "Zn", "O", "O", "Zn", "Zn", "Zn", "O", "O", "Zn", "O", "O", "Zn", "Zn", "O", "Zn", "O", "Zn", "O", "Zn", "Zn", "O", "O", "O", "O", "Zn", "Zn", "Zn", "Zn", "Zn", "Zn", "Zn", "Zn", "Zn", "Zn", "O", "O", "O", "O", "O", "O", "O", "O", "Zn", "Zn", "Zn", "Zn", "Zn", "Zn", "Zn", "Zn", "O", "O", "O", "O", "O", "O", "O", "O", "Zn", "Zn", "Zn", "Zn", "Zn", "Zn", "Zn", "Zn", "O", "O", "O", "O", "O", "O", "O", "O", "Zn", "Zn", "Zn", "Zn", "Zn", "Zn", "Zn", "Zn", "O", "O", "O", "O", "O", "O", "O", "O", "Zn", "Zn", "Zn", "Zn", "Zn", "Zn", "Zn", "Zn", "O", "O", "O", "O", "O", "O", "O", "O", "Zn", "Zn", "Zn", "Zn", "Zn", "Zn", "Zn", "Zn", "O", "O", "O", "O", "O", "O", "O", "O", "Zn", "Zn", "Zn", "Zn", "Zn", "Zn", "Zn", "O", "O", "O", "O", "O", "O", "O", "O", "Nb", "Nb", "Nb", "Si", "Si", "Pt", "Pt", "Pt", "Pt", "Pt", "Si", "Si", "Si", "Nb", "Nb", "Nb", "Nb", "Nb", "Nb", "Si", "Si", "Si", "Pt", "Pt", "Pt", "Pt", "Pt", "Pt", "Si", "Si", "Si", "Nb", "Nb", "Nb", "Nb", "Nb", "Nb", "Si", "Si", "Si", "Pt", "Pt", "Pt", "Pt", "Pt", "Pt", "Si", "Si", "Si", "Nb", "Nb", "Nb"], "cartesian_positions_angstrom": [[2.188, 7.906, -15.728], [2.136, 4.136, -15.618], [2.238, 0.408, -15.732], [0.331, 9.754, -15.435], [0.252, 2.346, -15.347], [0.271, 5.966, -15.261], [4.346, 9.808, -15.05], [4.273, 5.979, -14.97], [4.3, 2.264, -14.867], [6.3, 7.953, -13.866], [6.303, 0.363, -13.972], [6.201, 4.133, -13.525], [3.956, 7.934, -13.748], [3.79, 4.184, -13.517], [3.946, 0.347, -13.475], [2.001, 9.835, -13.24], [1.901, 6.346, -13.125], [1.881, 1.951, -13.241], [3.172, 7.942, -12.28], [2.918, 4.721, -12.192], [5.379, 8.088, -11.498], [6.349, 11.101, -11.46], [6.397, 5.431, -11.23], [1.881, 1.725, -11.333], [1.896, 10.108, -11.303], [1.577, 6.546, -10.844], [1.396, 8.466, -10.41], [5.044, 6.584, -10.243], [6.009, 9.458, -10.317], [3.32, 0.345, -10.93], [3.373, 5.717, -10.504], [5.338, 3.036, -11.136], [5.194, 1.204, -10.536], [0.257, 3.919, -9.969], [1.988, 3.386, -10.446], [3.736, 3.847, -9.902], [1.596, 8.496, -8.379], [6.243, 9.513, -8.382], [4.945, 6.675, -8.268], [3.262, 0.125, -8.962], [4.99, 1.072, -8.567], [3.287, 5.71, -7.57], [6.555, 3.766, -8.061], [1.746, 2.787, -7.506], [3.123, 9.703, -7.807], [3.42, 3.741, -7.988], [4.753, 8.51, -7.567], [-0.004, 11.309, -7.637], [0.032, 5.702, -7.502], [5.004, 2.742, -7.457], [1.642, 6.621, -8.006], [1.833, 0.824, -7.816], [-0.007, 5.604, -5.52], [1.628, 8.478, -5.329], [-0.068, 0.032, -5.635], [1.651, 2.795, -5.505], [3.282, 5.629, -5.554], [4.869, 8.416, -5.598], [3.157, -0.054, -5.68], [4.884, 2.728, -5.499], [4.878, 6.564, -4.912], [6.47, 9.37, -4.952], [4.774, 0.867, -4.912], [6.495, 3.743, -4.912], [1.637, 6.575, -4.96], [3.278, 9.301, -4.862], [1.558, 0.929, -4.9], [3.275, 3.766, -4.927], [4.858, 6.545, -2.929], [6.478, 9.35, -2.929], [4.858, 0.935, -2.929], [6.478, 3.74, -2.929], [1.619, 6.545, -2.929], [3.239, 9.35, -2.929], [1.619, 0.935, -2.929], [3.239, 3.74, -2.929], [0.0, 5.61, -2.296], [1.619, 8.415, -2.296], [0.0, 0.0, -2.296], [1.619, 2.805, -2.296], [3.239, 5.61, -2.296], [4.858, 8.415, -2.296], [3.239, 0.0, -2.296], [4.858, 2.805, -2.296], [0.0, 5.61, -0.316], [1.619, 8.415, -0.316], [0.0, 0.0, -0.316], [1.619, 2.805, -0.316], [3.239, 5.61, -0.316], [4.858, 8.415, -0.316], [3.239, 0.0, -0.316], [4.858, 2.805, -0.316], [4.858, 6.545, 0.316], [6.478, 9.35, 0.316], [4.858, 0.935, 0.316], [6.478, 3.74, 0.316], [1.619, 6.545, 0.316], [3.239, 9.35, 0.316], [1.619, 0.935, 0.316], [3.239, 3.74, 0.316], [4.858, 6.545, 2.296], [6.478, 9.35, 2.296], [4.858, 0.935, 2.296], [6.478, 3.74, 2.296], [1.619, 6.545, 2.296], [3.239, 9.35, 2.296], [1.619, 0.935, 2.296], [3.239, 3.74, 2.296], [0.0, 5.61, 2.929], [1.619, 8.415, 2.929], [0.0, 0.0, 2.929], [1.619, 2.805, 2.929], [3.239, 5.61, 2.929], [4.858, 8.415, 2.929], [3.239, 0.0, 2.929], [4.858, 2.805, 2.929], [-0.042, 5.619, 4.897], [1.634, 8.396, 4.916], [-0.001, -0.006, 4.893], [1.586, 2.832, 4.921], [3.246, 5.617, 4.927], [4.906, 8.419, 4.906], [3.237, 0.009, 4.928], [4.833, 2.784, 4.896], [4.855, 6.571, 5.562], [6.512, 9.366, 5.568], [4.877, 0.929, 5.563], [6.423, 3.753, 5.538], [1.589, 6.52, 5.496], [3.267, 9.338, 5.487], [1.6, 0.947, 5.514], [3.233, 3.728, 5.506], [3.331, 9.268, 7.451], [1.541, 0.965, 7.484], [1.582, 6.397, 7.476], [6.312, 3.806, 7.5], [3.242, 3.79, 7.496], [0.125, 9.38, 7.55], [4.915, 0.909, 7.542], [4.79, 6.584, 7.578], [3.209, 11.195, 7.917], [1.536, 2.881, 7.964], [3.224, 5.609, 8.052], [1.712, 8.313, 8.027], [4.974, 8.47, 8.2], [4.782, 2.76, 8.247], [6.397, 5.631, 8.258], [0.017, 11.216, 8.334], [3.064, 11.141, 9.801], [1.379, 3.081, 9.844], [1.902, 7.882, 9.903], [5.237, 8.701, 10.146], [4.704, 2.761, 10.224], [6.24, 5.667, 10.253], [0.167, 11.201, 10.415], [1.744, 1.232, 10.459], [3.314, 9.3, 10.505], [6.271, 3.76, 10.747], [4.617, 0.745, 10.741], [0.617, 9.191, 10.723], [1.598, 6.182, 10.807], [3.03, 3.546, 11.015], [4.941, 6.958, 11.011], [2.551, 5.123, 12.162], [2.225, 9.55, 12.237], [2.345, 1.946, 12.376], [4.514, 0.177, 12.386], [4.433, 7.267, 12.565], [0.194, 3.784, 12.961], [0.26, 11.194, 13.078], [4.745, 9.281, 13.748], [4.7, 1.988, 13.926], [4.628, 5.394, 13.918], [0.688, 5.722, 14.2], [0.621, 9.169, 14.31], [0.67, 1.887, 14.377], [2.575, 7.524, 14.474], [2.724, 0.001, 14.5], [2.583, 3.676, 14.688], [5.825, 11.206, 15.922], [5.845, 3.784, 15.857], [5.875, 7.423, 15.839], [3.947, 1.852, 16.191], [3.93, 5.591, 16.187], [3.925, 9.351, 16.057], [1.466, 1.884, 16.652], [1.48, 5.579, 16.576], [1.467, 9.352, 16.589], [3.441, 11.193, 17.633], [3.4, 3.723, 17.637], [3.43, 7.486, 17.571], [0.971, 11.201, 18.053], [0.936, 3.74, 18.082], [0.967, 7.472, 18.025], [5.52, 1.853, 18.354], [5.512, 5.606, 18.348], [5.514, 9.335, 18.296], [2.263, 1.847, 19.646], [2.261, 5.617, 19.62], [2.272, 9.345, 19.588], [4.192, 11.221, 19.887], [4.179, 3.743, 19.908], [4.19, 7.454, 19.86], [0.182, 11.22, 20.334], [0.18, 3.726, 20.368], [0.173, 7.473, 20.321], [4.721, 1.876, 21.323], [4.682, 5.594, 21.37], [4.7, 9.338, 21.266], [0.695, 1.87, 21.848], [0.687, 5.601, 21.781], [0.721, 9.342, 21.733], [2.634, 11.255, 22.058], [2.62, 3.718, 22.117], [2.633, 7.436, 22.059]]}}], "notes_on_the_results": {"notes": ["at electron barriers under 0.37 eV the Fermi level is inside r²SCAN's own conduction band, whose electrons may hold the barrier up", "the search could add or remove atoms at the chemical potentials given, as if from a reservoir, and the interface energy includes what that gained; had the two crystals been their only source, with pure elements left over, the same cells would give 2.17 J/m², or less if those elements reacted in turn"]}, "run_times": ["structure search with the learned potential PET-MAD (215 atoms): 742 s on 16 vCPUs (AMD EPYC).", "r²SCAN relaxation in our DFT code (215 atoms): 1,203 s on 16 vCPUs (Intel Xeon).", "r²SCAN single point in our DFT code (215 atoms): 1,595 s on 16 vCPUs (Intel Xeon)."]}